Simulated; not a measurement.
{"formula": "Ag2BeSnSe4", "space_group": "I-4", "property": "point defect", "of": {"defect": "Al on Be's site"}, "method": {"name": "HSE06 supercell at one k-point, with the atoms held where r²SCAN+rVV10 left them after a search in PBEsol, and corrected for its size", "program": "VASP 6.6.1, with our DFT code for the band gap and the permittivities, and pydefect 0.10.1 for the correction", "known_error": "Twenty donors' levels were 0.13 eV from measured ones on average, but the eight deeper than 0.1 eV were 0.3 off and the worst 1.2."}, "notes": ["Charges from +1 to −1 were calculated, in a supercell of 48 atoms whose images lie 10.9 Å apart. There, at one mean-value k-point, away from Γ, VASP relaxed nine defect structures with PBEsol, and then, with r²SCAN+rVV10, the best at each charge that the defect held. A relaxation stops, often at its first step in the second functional, once it is predicted to gain under 4 meV more in the first or 8 meV in the second, and that gain is counted. One that runs out of steps may have up to 50 meV left. The size correction (after Kumagai and Oba) uses a static permittivity of 10.9 to 11.1 by axis.", "Only the nearest neighbours are listed, so longer bonds may be left out.", "A shallow level's depth isn't the hybrid's own, since the model takes its mass and permittivity from the study in r²SCAN.", "The remaining notes are on the crystal's structure and ground state.", "r²SCAN+rVV10 puts Cu's and Ag's filled d levels too high, so such a compound's gap is typically 0.6 to 1.1 eV too narrow, and can close."], "structure": {"cell": {"a": 5.965, "c": 10.844}, "sites": [["Ag", "2a", 0, 0, 0], ["Ag", "2c", 0, 0.5, 0.25], ["Be", "2b", 0, 0, 0.5], ["Sn", "2d", 0, 0.5, 0.75], ["Se", "8g", 0.2159, 0.227, 0.6127]], "relaxed_in": "r²SCAN+rVV10", "starting_structure": "a calculated one from the Alexandria database"}, "values": {"host_band_gap_eV": 1.43, "stable_charges": [1, 0], "transition_levels": [{"charges": "+1/0", "above_valence_band_eV": 1.42, "below_conduction_band_eV": 0.02, "kind": "shallow donor"}]}, "ground_state": {"method": "r²SCAN+rVV10", "program": "our DFT code", "energy_above_hull_meV_per_atom": 15, "magnetic_order": "none"}, "notes_on_the_results": {"notes": ["VASP then ran HSE06 on three of the defect's structures and on the perfect cell, with the atoms held. Those are the states that were stable in r²SCAN or might become so, and the hybrid hasn't tested any other charge. The valence-band top is the perfect cell's highest level, moved by r²SCAN's step from its k-point to the true top, and the gap of 1.4 eV is HSE06's by our DFT code. These values leave out spin–orbit coupling, which narrows the ground state's gap by 0.04 eV.", "As the Fermi level rises through the gap, the defect's charge goes from +1 to 0. (+1/0) is shallow: no deeper state of its electron was found, and a hydrogen-like model with a calculated band mass of 0.14 free-electron masses binds it by roughly 0.016 eV. No negative state was found to be stable in the gap (though the crossing (+1/−1) lies only 0.37 eV inside the conduction band).", "Counting from the valence-band top, the study from r²SCAN+rVV10's energies, in the same gap, has (+1/0) shallow, about 0.016 eV from the conduction-band bottom by a hydrogen-like model.", "At a charge of +1, it has 4 Se at 2.38 Å, where Be had 4 Se at 2.23 Å.", "At a charge of −1 the extra electrons spread widely from each of the search's usual starting structures that settled in PBEsol, whose conduction band lies too low. So three distorted starting structures were relaxed again at a k-point where that band lies 0.16 eV higher. The lowest structure that kept those electrons localised was relaxed in r²SCAN+rVV10 at the usual k-point, and kept them there too."]}, "run_times": {"this_property": ["Our DFT code, r²SCAN single point, 2 runs (8 atoms): 10 s (4×4×4 k-mesh) and 19 s (200 k-points) on 4 vCPUs (AMD EPYC).", "Our DFT code, r²SCAN single point with band energies, 3 runs (8 atoms): from 12 s (5×5×5 k-mesh, bands at 4 k-points) to 32 s (128 k-points, bands at 97 k-points) on 4 vCPUs (AMD EPYC), summing to 59 s.", "Our DFT code, HSE06 single point with band energies (8 atoms, 75 k-points, bands at 2 k-points): 68 s on 16 vCPUs (AMD EPYC).", "Our DFT code, r²SCAN DFPT Γ-point phonons, permittivity and Born charges with their ground state (8 atoms, 128 k-points, 9×9×9 k-mesh for the density and further k-points of its own for the field's response): 1.9 min on 16 vCPUs (AMD EPYC).", "pydefect, finite-size charge corrections, 14 runs: 2 to 3 s each on 4 vCPUs, summing to 30 s.", "Its runs, timed or not, include those on the perfect crystal, and the semilocal search for the defect's structures."]}}